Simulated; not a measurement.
{"formula": "C10H12ClCuNO4", "space_group": "P-1", "property": "orbital make-up of the electronic states", "method": {"name": "r²SCAN+rVV10, with Löwdin's projections of the states", "program": "our DFT code", "known_error": "In our tests on 61 crystals, our DFT code and VASP agreed within 0.05 eV on a centre and 1 point on a share nine times in ten, but another choice of orbitals often changes a share by 10 to 60% of itself, and typically moves a centre by 0.1 eV, or by 0.3 for an early metal's d and 0.7 for a metal's p."}, "notes": ["Our DFT code projects the states on free atoms' orbitals, made orthogonal by Löwdin's method, and our own script averages over energy, so counts and shares are approximate.", "A shell's centre is the mean energy of the middle 80% of its filled states, over all its element's atoms, and its marks are the means around their 10% and 90% points. Its count includes its share of the bonds, so a formally empty shell has one too.", "Energies are from the valence-band top, and states are counted down to −12 eV. A shell may have gaps between its marks, so its centre is a mean and needn't be a level. Weight in a distant band can pull a mark far out, and the centre too.", "The shares of the highest filled and the lowest empty state are means over any states that are degenerate with them. Those within 0.3 eV can differ, since a flatter band nearby can outweigh that state.", "The rest of the states lies in shells that aren't named, such as most elements' outer s, or in no orbital, as between the atoms. Most metals' empty p shells aren't projected on, so their neighbours' counts and shares take in part of that weight.", "The remaining notes are on the crystal's structure and ground state.", "r²SCAN binds monovalent Cu in oxides too weakly against divalent Cu and the metal, by about 0.1 eV for each Cu atom in our test against measurement. So it makes Cu₂O unstable against CuO and Cu, though the real one is stable.", "Without a U, the gap in r²SCAN+rVV10 of a compound with moments on an open d shell can be several times too narrow.", "r²SCAN+rVV10 can choose the wrong magnetic order, or give one to a crystal that really has none."], "caution": "Some of these results are doubtful; see the notes after them.", "structure": {"cell": {"a": 7.578, "b": 7.708, "c": 10.888, "alpha": 98.07, "beta": 115.37, "gamma": 98.76}, "sites": [["N", "2i", 0.1002, 0.1277, 0.2363], ["H", "2i", -0.0173, 0.2944, 0.9486], ["H", "2i", 0.2776, 0.522, 0.5673], ["H", "2i", 0.2572, 0.867, 0.8367], ["H", "2i", 0.3179, 0.8331, 1.0082], ["H", "2i", 0.1765, 0.4889, 0.3836], ["H", "2i", 0.3243, 0.2599, -0.0065], ["H", "2i", 0.4136, 0.6387, 0.4915], ["H", "2i", 0.3647, 0.0594, 0.3517], ["H", "2i", 0.3357, 0.7361, 0.2453], ["H", "2i", 0.476, 0.8546, 0.7938], ["H", "2i", 0.5589, 0.45, 0.7238], ["H", "2i", 0.4222, 0.6356, 0.1291], ["Cu", "2i", 0.0169, 0.0356, 0.3941], ["C", "2i", -0.0042, 0.1933, 0.1261], ["C", "2i", 0.0721, 0.2426, 0.0369], ["C", "2i", 0.2096, 0.7905, 0.898], ["C", "2i", 0.1642, 0.74, 0.4848], ["C", "2i", 0.2653, 0.5873, 0.483], ["C", "2i", 0.3459, 0.2025, 0.6717], ["C", "2i", 0.2631, 0.224, 0.0626], ["C", "2i", 0.2851, 0.1118, 0.2611], ["C", "2i", 0.3724, 0.1588, 0.1781], ["C", "2i", 0.5493, 0.3282, 0.7629], ["O", "2i", 0.1142, 0.7717, 0.5812], ["O", "2i", 0.137, 0.8274, 0.3907], ["O", "2i", 0.2533, 0.1263, 0.7301], ["O", "2i", 0.2827, 0.1817, 0.5416], ["Cl", "2i", 0.2114, 0.558, 0.8432]], "relaxed_in": "r²SCAN+rVV10", "starting_structure": "a measured one from the Crystallography Open Database"}, "values": {"filled_shells": {"N 2p": {"electrons_per_atom": 3.6, "centre_eV": -4.79, "lower_mark_eV": -10.3, "upper_mark_eV": -1.5}, "H 1s": {"electrons_per_atom": 0.6, "centre_eV": -5.79, "lower_mark_eV": -9.3, "upper_mark_eV": -3.5}, "Cu 3d": {"electrons_per_atom": 9.3, "centre_eV": -2.14, "lower_mark_eV": -4.4, "upper_mark_eV": -0.5}, "C 2p": {"electrons_per_atom": 2.6, "centre_eV": -5.53, "lower_mark_eV": -8.9, "upper_mark_eV": -2.3}, "O 2p": {"electrons_per_atom": 4.7, "centre_eV": -4.16, "lower_mark_eV": -8.1, "upper_mark_eV": -1.3}, "Cl 3p": {"electrons_per_atom": 5.1, "centre_eV": -3.17, "lower_mark_eV": -6.2, "upper_mark_eV": -2.0}}, "shares_within_0.3_eV_of_the_valence_band_top_percent": {"Cu 3d": 63, "O 2p": 15, "N 2p": 11, "C 2p": 3, "H 1s": 1, "the rest": 6}, "shares_within_0.3_eV_of_the_conduction_band_bottom_percent": {"Cu 3d": 61, "O 2p": 30, "C 2p": 4, "H 1s": 1, "the rest": 5}, "shares_of_the_highest_filled_state_percent": {"Cu 3d": 66, "N 2p": 12, "O 2p": 11, "C 2p": 3, "H 1s": 1, "the rest": 7}, "shares_of_the_lowest_empty_state_percent": {"Cu 3d": 62, "O 2p": 29, "C 2p": 3, "H 1s": 1, "the rest": 5}}, "ground_state": {"method": "r²SCAN+rVV10", "program": "our DFT code", "energy_above_hull_meV_per_atom": 219, "magnetic_order": "antiferromagnetic"}, "notes_on_the_results": {"notes": ["What a shell has below the lowest energy that is counted, as in the 2s bands of N, O and F, is left out, so its count can be short. That limit may run through a band here, so the marks and centres of N 2p may depend on it.", "The remaining notes are on the crystal's structure and ground state.", "The crystal's relaxation moved far from the starting structure.", "Its volume ends 10% smaller than in the measured structure from which it began. The calculation leaves out thermal and zero-point expansion."]}, "run_times": {"this_property": ["Our DFT code, r²SCAN+rVV10 single point with density of states (58 atoms, 48 k-points, 384-point k-mesh for the density of states, spin-polarised): 30 min on 16 vCPUs (Intel Xeon)."]}}